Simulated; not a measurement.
{"formula": "Cr2PdPt5", "space_group": "Pbam", "property": "Bader charges", "method": {"name": "r²SCAN, with Bader's analysis of the density", "program": "our DFT code", "known_error": "In our tests on over 100 crystals, our DFT code's and VASP's mean charges of an element differed by 0.01 e in the median, and by about 0.3 e at most, in perchlorates, where our DFT code's match a calculation with all the electrons."}, "notes": ["A Bader charge is not an oxidation state: in a salt it's usually smaller, and in an alloy it also counts how the atoms share the space.", "Our own script averages the atoms' charges, and gives any maximum of the density on a bond between two like atoms of a non-metal or metalloid to those atoms.", "Electrons between the atoms, as in an electride, count as an atom's unless the density has a maximum there.", "The values leave out spin–orbit coupling.", "The remaining notes are on the crystal's structure and ground state.", "r²SCAN puts the magnetic metals Cr, Fe and Co too low in energy beside many of their compounds, so one that has been made can seem unstable, most of all where that element is among its competing phases.", "r²SCAN can give a metal moments that are too large, or that the real one lacks, and can choose the wrong order."], "structure": {"cell": {"a": 5.519, "b": 11.041, "c": 3.901}, "sites": [["Cr", "4g", 0.2509, 0.3747, 0], ["Pd", "2b", 0, 0, 0.5], ["Pt", "2d", 0, 0.5, 0.5], ["Pt", "4g", 0.253, 0.1251, 0], ["Pt", "4h", -0.0029, 0.7507, 0.5]], "relaxed_in": "r²SCAN", "starting_structure": "a guess, made by putting other elements into another crystal's structure, and relaxing or resizing it with learned potentials"}, "values": {"mean_charges_e": {"Cr": 1.17, "Pd": -0.15, "Pt": -0.44}, "mean_basin_volumes_Å3": {"Cr": 9.7, "Pd": 14.8, "Pt": 17.0}}, "ground_state": {"method": "r²SCAN", "program": "our DFT code", "energy_above_hull_meV_per_atom": 16, "magnetic_order": "antiferromagnetic"}, "run_times": {"this_property": ["Our DFT code, r²SCAN single point with Bader charges (32 atoms, 210 k-points, spin-polarised): 2.3 min on 16 vCPUs (AMD EPYC)."]}}